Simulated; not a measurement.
{"step": "SiF2N(CH3)2* → N(CH3)2* + SiF2*", "face": "Mo₃Si(110)", "about": "Part of a network of reactions for the thermal atomic layer deposition of Mo3Si on itself. The slab was cut from the crystal at rev-vdW-DF2's lattice (a = 4.891 Å), and is 6.7 Å thick, with its lowest 44% of atoms held and Si outermost. In rev-vdW-DF2 it had the lowest surface energy of 15 endings of 5 low-index faces that aren't polar, each in its smallest cell, at chemical potentials midway between those of the film's equilibria with its two neighbouring solids. In rev-vdW-DF2's tests of this slab with Cl, CO and an adatom, a finer k-mesh than the energies' moved an energy of adsorption by up to 0.008 eV (0.5%), a wider cell (where the site was the same) by 0.005 eV (0.3%), and more held layers by 0.05 eV (3.1%), where the percentages are of those energies' mean size.", "method": "Plane-wave PAW DFT in our DFT code. rev-vdW-DF2 made the structures and vibrations, from starts that learned potentials proposed, and r²SCAN+rVV10, optB88-vdW and RPBE are single points on those structures. optB88-vdW is close kin to rev-vdW-DF2, so their agreement shows little, and RPBE has no dispersion, so it binds large fragments too weakly. A star marks what is adsorbed. Each fragment is alone in its cell on a clean face, where a film that grows is crowded and rough. Energies are electronic, with no zero-point energy unless they say so. The slab is Mo48Si24, with its lowest 32 atoms held, in a cell of 1.35 nm² by 25 Å, with a dipole correction. Its k-mesh is 2×2 shifted for structures and 3×3 shifted for energies, which are extrapolated from a Gaussian smearing of 0.2 eV. Each energy had a search for lower electronic states. rev-vdW-DF2's also tested for a magnet, and the other methods have spin only where it found one. Wavenumbers are with the slab held still, so by the reduced mass the stretch of a bond to one of its atoms is too low, by up to about half where that atom is much the lighter. Reactants and products are each at their lowest found, and apart, from runs that aren't among those timed here. Atoms count as bonded within 1.22 times the sum of their covalent radii plus 0.1 Å, and hollows of different stacking aren't told apart.", "search": "The learned potential PET-MAD began 18 scans and 40 guesses with the bonds half made, and refined the lowest, which it also tried at 24 other places. Another learned potential climbed from 32 copies of the lowest tops. DFT tried 4 of the lowest paths, and a lower one may exist. Moves between sites and conformers are taken to be faster than the step. One calculator jumped between all these structures, which is the likely cause of any warning on its trajectory's energy.", "known_errors": ["Against 15 barriers of small molecules on Ru, Rh, Ir and NiAl, derived from measurements (three are those of functionals that match molecular beams, one of them RPBE), the mean absolute error was 0.41 eV (46% of the mean size) in rev-vdW-DF2, 0.50 (55%) in r²SCAN+rVV10, 0.35 (39%) in optB88-vdW and 0.16 (18%) in RPBE. On average rev-vdW-DF2 put the 7 from the gas 0.56 eV (77%) too low, the 5 splittings on the surface 0.29 eV (31%) too low and the 3 recombinations 0.28 eV (22%) too high. In rev-vdW-DF2, 29 differences between them of over 0.2 eV (0.87 on average) were 58% off, and 86% had the right sign. So rev-vdW-DF2 missed our pass mark (0.2 eV and 25%, with differences under 50% off and 85% right in sign). RPBE met it. Trends between faces are barely tested. No measured case had a halogen, a precursor or a large ligand, or was on Mo or a silicide.", "A random 162 steps were searched again on PET-MAD alone, about three times as hard and from another seed. In rev-vdW-DF2 its top was over 0.1 eV lower (about 14% of a typical barrier) in 24, and that much higher in 11. Only 10 of the lower ones were converged saddles that lead to the products, and those were at most 0.5 eV lower.", "As a test of the program alone, VASP made r²SCAN+rVV10 single points on the same structures for 1099 steps of smaller fragments without spin. Its barriers differed from our DFT code's by a mean 0.004 eV (0.6% of their mean size), and by at most 0.03."], "outcome": "The top is a saddle that was converged on DFT's forces, with a negative curvature along its mode. DFT relaxations from its two sides gave the structures before and after it. Those could stop at 0.05 eV/Å, so either may be a shelf and no true minimum.", "top_above_the_reactants_eV": {"rev-vdW-DF2": 0.92, "r²SCAN+rVV10": 0.97, "optB88-vdW": 0.93, "RPBE": 0.87, "range": "0.10 eV, 11% of their mean size (0.05 eV without RPBE)"}, "reaction_energy_eV": {"rev-vdW-DF2": 0.66, "r²SCAN+rVV10": 0.74, "optB88-vdW": 0.7, "RPBE": 0.61, "range": "0.13 eV, 19% of their mean size (0.08 eV without RPBE)", "signs": "agree"}, "rates": {"about": "By transition-state theory, at kT/h over the highest in free energy of the top and the two sides, with no tunnelling, diffusion or count of equivalent paths. Where two fragments meet, a constant is per site, and is to be multiplied by both coverages. The adsorbate's atoms vibrate harmonically on a rigid slab, with imaginary modes and those under 50 cm⁻¹ raised to that, which understates the entropy of what is loosely bound.", "°C": [200, 300, 400], "forward": {"rev-vdW-DF2_zero_point_change_to_the_top_eV": -0.08, "rev-vdW-DF2_prefactor_over_the_top_at_300_°C_per_s": "2.8e+13", "log10_rate_constant_per_s": {"rev-vdW-DF2": [4.4, 6.0, 7.2], "r²SCAN+rVV10": [3.9, 5.6, 6.8], "optB88-vdW": [4.3, 5.9, 7.1], "RPBE": [5.0, 6.5, 7.6], "range": [1.1, 0.9, 0.8], "range_without_RPBE": [0.5, 0.4, 0.4]}}, "backward": {"rev-vdW-DF2_zero_point_change_to_the_top_eV": -0.03, "rev-vdW-DF2_prefactor_over_the_top_at_300_°C_per_s": "6.4e+12", "log10_rate_constant_per_s": {"rev-vdW-DF2": [10.3, 10.8, 11.1], "r²SCAN+rVV10": [10.6, 11.0, 11.3], "optB88-vdW": [10.6, 11.0, 11.3], "RPBE": [10.4, 10.8, 11.1], "range": [0.3, 0.2, 0.2], "range_without_RPBE": [0.3, 0.2, 0.2]}}}, "in_rev-vdW-DF2": {"apart": {"SiF2N(CH3)2*": "N to 1 Si; Si to 1 Mo and 1 Si", "N(CH3)2*": "N to 1 Mo and 1 Si", "SiF2*": "Si to 1 Mo and 1 Si"}, "along_the_path": {"before": {"eV_against_the_top_on_the_structures_mesh": -0.92, "parting_N5–Si10_Å": 1.91, "bonded": "N to 1 Si; Si to 1 Mo and 1 Si"}, "top": {"eV_against_the_top_on_the_structures_mesh": 0.0, "parting_N5–Si10_Å": 2.93, "bonded": "N to 1 Si; Si to 2 Mo and 1 Si"}, "after": {"eV_against_the_top_on_the_structures_mesh": -0.07, "parting_N5–Si10_Å": 3.56, "bonded": "N to 1 Si; Si to 1 Mo and 1 Si"}}, "at_the_top": {"bonds_to_the_slab_Å": {"N5–Si(s)": [1.78], "Si10–Mo(s)": [2.42, 3.19], "Si10–Si(s)": [2.55]}, "own_bonds_Å": {"C1–N5": 1.45, "N5–C6": 1.46, "Si10–F11": 1.63, "Si10–F12": 1.61}, "bader_charge_e": -0.83, "bader_charges_e": {"C1": 0.33, "N5": -1.38, "C6": 0.33, "Si10": 1.59, "F11": -0.87, "F12": -0.86}, "work_function_eV": {"clean": 4.7, "with_it": 4.76}, "d_band_centre_of_the_bonded_atoms_when_clean_eV": -0.28, "largest_move_of_a_slab_atom_Å": 0.21, "wavenumbers_cm-1": "74i 44 68 74 96 139 160 169 202 230 243 272 287 308 370 522 772 826 928 1032 1064 1106 1150 1220 1376 1396 1405 1418 1427 1443 2811 2838 2890 2937 2956 3000", "structure_Å": "C1 0.00 0.00 2.49; H2 0.04 0.14 3.59; H3 -0.20 -1.08 2.29; H4 -0.84 0.58 2.10; N5 1.25 0.44 1.89; C6 2.41 -0.19 2.49; H7 3.34 0.24 2.07; H8 2.43 -0.02 3.58; H9 2.43 -1.29 2.31; Si10 0.75 3.32 1.69; F11 2.25 3.17 2.32; F12 -0.05 3.76 3.03; Si(s) 1.35 0.88 0.17; Mo(s) -0.18 2.86 -0.50; Mo(s) 2.93 3.07 -0.62; Si(s) 1.34 5.13 -0.01"}}, "run_times": ["a search for a fragment's poses with the learned potential PET-MAD (84 atoms): 477 s on 16 vCPUs (AMD EPYC).", "a search for a step's saddles with the learned potential PET-MAD (84 atoms): 595 s on 16 vCPUs (AMD EPYC).", "rev-vdW-DF2 search for a saddle and its ends in our DFT code, with the learned potential PET-MAD choosing the steps, 2 runs (84 atoms): 615 to 1,322 s each on 16 vCPUs (AMD EPYC, Intel Xeon).", "rev-vdW-DF2 relaxation of a slab in our DFT code (72 atoms): 31 s on 16 vCPUs (AMD EPYC).", "rev-vdW-DF2 single point on a slab in our DFT code, with a search for lower electronic states, 3 runs (72 to 84 atoms): 15 to 277 s each on 16 vCPUs (AMD EPYC).", "r²SCAN+rVV10 single point on a slab in our DFT code, with a search for lower electronic states, 2 runs (72 to 84 atoms): 108 to 151 s each on 16 vCPUs (AMD EPYC).", "optB88-vdW single point on a slab in our DFT code, with a search for lower electronic states, 2 runs (72 to 84 atoms): 43 to 60 s each on 16 vCPUs (AMD EPYC).", "RPBE single point on a slab in our DFT code, with a search for lower electronic states, 2 runs (72 to 84 atoms): 35 to 38 s each on 16 vCPUs (AMD EPYC).", "searches for saddles and their ends with a learned potential, and not DFT (84 atoms): 22 s on one shared H100.", "rev-vdW-DF2 force constants of an adsorbate by finite differences in our DFT code, 2 runs (84 atoms): 679 to 681 s each on 16 vCPUs (AMD EPYC)."]}